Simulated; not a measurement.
{"formula": "YSc2Al3", "space_group": "P4/mmm", "property": "plasma frequency and Fermi velocity", "method": {"name": "r²SCAN", "program": "The DFT code and BoltzTraP2 26.3.1", "known_error": "In our tests on 28 metals, its plasma frequencies missed the measured ones by 13% in the median and were mostly too high, most of all in the magnets Fe and FeSn, at 1.7 and 2.6 times the measured."}, "notes": ["BoltzTraP2 interpolated the bands from 2610 irreducible k-points. The sums over the Fermi surface are at 300 K, without spin–orbit coupling. The plasma frequency is Drude's, unscreened. All electrons are taken to have one mean free path λ, which isn't calculated. Correlations that make electrons heavier are left out."], "values": {"plasma_frequency_eV": 3.39, "rms_fermi_velocity_1e5_m_per_s": 4.88, "resistivity_times_mean_free_path_1e-16_ohm_m2": 22.0, "lowest_plasma_frequency_eV": 2.99, "highest_plasma_frequency_eV": 3.57, "resistivity_times_mean_free_path_along_best_axis_1e-16_ohm_m2": 20.0, "resistivity_times_mean_free_path_along_worst_axis_1e-16_ohm_m2": 27.6}, "structure": {"cell": {"a": 3.453, "c": 10.332}, "sites": [["Y", "1a", 0, 0, 0], ["Sc", "2g", 0, 0, 0.342], ["Al", "1d", 0.5, 0.5, 0.5], ["Al", "2h", 0.5, 0.5, 0.1874]], "relaxed_in": "r²SCAN", "starting_structure": "a calculated one from the Alexandria database"}, "ground_state": {"method": "r²SCAN", "program": "dft", "energy_above_hull_meV_per_atom": 27, "magnetic_order": "none"}, "notes_on_the_results": {"notes": ["The plasma frequency is 3.57 eV in the ab plane and 2.99 along c, with a root mean square of 3.39. On their own k-mesh, these sums have 0.38 states per eV and atom at the Fermi level.", "The resistivity times λ is 20.0 × 10⁻¹⁶ Ω m² in the ab plane and 27.6 along c, with a harmonic mean of 22.0."]}, "run_times": {"this_property": ["r²SCAN single point with band energies, 2 runs (6 atoms, 384 k-points): 7 s (bands at 72 k-points) and 9 s (bands at 180 k-points) on 4 vCPUs (AMD EPYC).", "r²SCAN single point with band energies, 7 runs (6 atoms, 384 k-points): from 6 s (bands at 320 k-points) to 14 s (bands at 2,610 k-points) on 16 vCPUs (AMD EPYC), summing to 54 s.", "BoltzTraP2, band interpolation and Boltzmann transport, 5 runs (6 atoms, 5 bands): from 4 s (72 irreducible k-points) to 49 s (2,610 irreducible k-points) on 4 vCPUs (AMD EPYC), summing to 69 s.", "Together these used 20 vCPU-minutes."]}}